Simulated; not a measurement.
{"series": "XPS lines: the dangling bonds of one stack, in a stack of SiO₂ on Si₃N₄", "what_changes": "its site. The atom with the hole differs too, as each member says", "about": "These values are gathered from the members' own records, and the series may have further members that aren't given here. A pair of members is compared in the methods that have both. The methods disagree on it if two put it in opposite orders, each by more than any stated margin, and it's otherwise too close to tell if one is within that margin. Signs are counted likewise. A percentage is null where the mean size is within the margin. Agreement between methods doesn't show that they're right.", "quantities": [{"quantity": "the change that the defect makes in an atom's N 1s binding energy, in eV, with the defect in charge −1", "methods_and_checks": ["XPS binding energies by ΔSCF in VASP 6.6.1, with plane waves to 420 eV and PAW potentials, in the screened hybrid HSE06, the meta-GGA r²SCAN and the GGA PBEsol, each self-consistent. A binding energy is the total energy with one core electron taken from one atom, less the ground state's, with the atoms held. The valence electrons relax about the hole. The hole is spherical and has no spin, and the other core electrons are frozen, so there are no multiplets, spin–orbit splittings, satellites or widths. The structures were relaxed beforehand in our DFT code's HSE06. The runs have the one k-point (¼, ¼, ¼). The electron leaves the cell, and the hole's periodic images are removed by this study's own solution of Komsa and Pasquarello's model, with the layers' calculated optical permittivities. That leaves a lone hole at its nearest interface, with the thick layer on each side going on for ever, and with any layer of under 8.5 Å between them as it is. No layer has free carriers. The defect has the lowest form that a search found near its site, from starts that were built by rule or proposed by learned potentials. It's named as it was built, and its bonds show what it became. Only a few of the added and near atoms have a hole. Most near ones were picked for a bond to an added atom or for the largest change of their potential in our DFT code, so they aren't typical. Each charge has the spin that a search for lower electronic states found in our DFT code, and keeps it with the hole. Of the charges that stayed at the defect, those given are up to three that HSE06 has lowest as the Fermi level crosses the gap of amorphous Si₃N₄, with the one at its top, and the neutral one of a bare O vacancy. None under −4 was tried, and those over +4 only for some impurities and added protons. The defect's own images are removed by that model too, with static permittivities, and its cell is lined up with the clean stack at the far atoms. Each binding energy is calculated as a difference from the same line in a gas, and put on an absolute scale by the measured N 1s at 405.56 eV in NH₃ (as given in Huang, J. Chem. Theory Comput., 20, 7990, 2024). A shift uses no measured value. The valence edge of amorphous Si₃N₄ is its bulk's, at the layer's middle in the clean stack, in each functional's own bands, and a crystal's includes spin–orbit coupling. Its distance from this cell's last filled level is our DFT code's, with r²SCAN's for PBEsol. A measurement from the Fermi level is higher by that level's height over the edge. Against measurements, this study's HSE06 values (r²SCAN's at metals) were off on average by 0.32 eV (28.4%) in 55 shifts of atoms at interfaces or defects (with the right sign in 50 of the 51 of 0.3 eV or more), 0.33 eV (12.1%) in 16 shifts between layers (with the right sign in 16 of the 16 of 0.3 eV or more) and 0.42 eV (42% of a typical shift of 1 eV) in 38 lines counted from another element's or from a metal's Fermi level. Our marks are 25% with nine right signs in ten for each of the first two groups, and 0.5 eV for the third. By those, the first misses. Without GeO₂'s values, whose miss led us to change Ge's PAW file, the first group was 0.29 eV (26.6%) off, and the first misses. 49 more measured values have no calculated one. A measured peak's assignment to a bonding is itself often inferred, and some were measured on another shell, as Ga's and Ge's 3d. As a test of the frozen core, HSE06's shifts between gas molecules were set against all-electron ΔSCF in PySCF: N 1s was, on average over 5 shifts, 0.07 eV (2%) off. Each value is one atom's, in one small model, and atoms of one bonding differ by a few tenths of an eV in a glass. The core is frozen but for the hole."], "members": [{"member": "a dangling bond on N, backed by two Si (built at H77), 4.4 Å into the amorphous Si₃N₄ from interface 2: N76, 0.0 Å from the defect's centre, with bonds to two Si", "HSE06": -2.92, "r²SCAN": -2.92, "PBEsol": -2.7}, {"member": "a dangling bond on Si, backed by three N (built at H91), 6.9 Å into the amorphous Si₃N₄ from interface 2: N39, 3.3 Å from the defect's centre, with bonds to three Si", "HSE06": -0.64, "r²SCAN": -0.63, "PBEsol": -0.59}, {"member": "a dangling bond on Si, backed by three N (built at H91), 6.9 Å into the amorphous Si₃N₄ from interface 2: N7, 1.9 Å from the defect's centre, with bonds to three Si", "HSE06": -1.46, "r²SCAN": -1.42, "PBEsol": -1.32}, {"member": "a dangling bond on Si, backed by two N and one O (built at H93), 0.2 Å into the amorphous Si₃N₄ from interface 2: N3, 3.2 Å from the defect's centre, with bonds to two Si", "HSE06": -2.55, "r²SCAN": -2.5, "PBEsol": -2.38}, {"member": "a dangling bond on Si, backed by two N and one O (built at H93), 0.2 Å into the amorphous Si₃N₄ from interface 2: N38, 3.8 Å from the defect's centre, with bonds to three Si", "HSE06": -0.83, "r²SCAN": -0.81, "PBEsol": -0.78}], "agreement": {"margin": 0.1, "all methods": {"on_each_member's_sign": {"agree": 5, "disagree": 0}, "on_each_pair's_order": {"agree": 10, "disagree": 0}}, "r²SCAN against HSE06": {"on_each_member's_sign": {"agree": 5, "disagree": 0}, "on_each_pair's_order": {"agree": 10, "disagree": 0}, "mean_difference": 0.024, "mean_absolute_difference_as_percent_of_the_mean_size": 1.4, "mean_absolute_difference_in_changes_between_members_as_percent_of_their_mean_size": 2.1}, "PBEsol against HSE06": {"on_each_member's_sign": {"agree": 5, "disagree": 0}, "on_each_pair's_order": {"agree": 10, "disagree": 0}, "mean_difference": 0.126, "mean_absolute_difference_as_percent_of_the_mean_size": 7.5, "mean_absolute_difference_in_changes_between_members_as_percent_of_their_mean_size": 7.3}}}, {"quantity": "the change that the defect makes in an atom's Si 2p binding energy, in eV, with the defect in charge −1", "methods_and_checks": ["XPS binding energies by ΔSCF in VASP 6.6.1, with plane waves to 420 eV and PAW potentials, in the screened hybrid HSE06, the meta-GGA r²SCAN and the GGA PBEsol, each self-consistent. A binding energy is the total energy with one core electron taken from one atom, less the ground state's, with the atoms held. The valence electrons relax about the hole. The hole is spherical and has no spin, and the other core electrons are frozen, so there are no multiplets, spin–orbit splittings, satellites or widths. The structures were relaxed beforehand in our DFT code's HSE06. The runs have the one k-point (¼, ¼, ¼). The electron leaves the cell, and the hole's periodic images are removed by this study's own solution of Komsa and Pasquarello's model, with the layers' calculated optical permittivities. That leaves a lone hole at its nearest interface, with the thick layer on each side going on for ever, and with any layer of under 8.5 Å between them as it is. No layer has free carriers. The defect has the lowest form that a search found near its site, from starts that were built by rule or proposed by learned potentials. It's named as it was built, and its bonds show what it became. Only a few of the added and near atoms have a hole. Most near ones were picked for a bond to an added atom or for the largest change of their potential in our DFT code, so they aren't typical. Each charge has the spin that a search for lower electronic states found in our DFT code, and keeps it with the hole. Of the charges that stayed at the defect, those given are up to three that HSE06 has lowest as the Fermi level crosses the gap of amorphous Si₃N₄, with the one at its top, and the neutral one of a bare O vacancy. None under −4 was tried, and those over +4 only for some impurities and added protons. The defect's own images are removed by that model too, with static permittivities, and its cell is lined up with the clean stack at the far atoms. Each binding energy is calculated as a difference from the same line in a gas, and put on an absolute scale by the measured Si 2p at 107.3 eV in SiH₄ (as given in Ozaki, arXiv:1607.05544, 2016). A shift uses no measured value. The valence edge of amorphous Si₃N₄ is its bulk's, at the layer's middle in the clean stack, in each functional's own bands, and a crystal's includes spin–orbit coupling. Its distance from this cell's last filled level is our DFT code's, with r²SCAN's for PBEsol. A measurement from the Fermi level is higher by that level's height over the edge. Against measurements, this study's HSE06 values (r²SCAN's at metals) were off on average by 0.32 eV (28.4%) in 55 shifts of atoms at interfaces or defects (with the right sign in 50 of the 51 of 0.3 eV or more), 0.33 eV (12.1%) in 16 shifts between layers (with the right sign in 16 of the 16 of 0.3 eV or more) and 0.42 eV (42% of a typical shift of 1 eV) in 38 lines counted from another element's or from a metal's Fermi level. Our marks are 25% with nine right signs in ten for each of the first two groups, and 0.5 eV for the third. By those, the first misses. Without GeO₂'s values, whose miss led us to change Ge's PAW file, the first group was 0.29 eV (26.6%) off, and the first misses. 49 more measured values have no calculated one. A measured peak's assignment to a bonding is itself often inferred, and some were measured on another shell, as Ga's and Ge's 3d. Of the shifts in the first two groups, Si's 36 were 0.20 eV (10.8%) off. As a test of the frozen core, HSE06's shifts between gas molecules were set against all-electron ΔSCF in PySCF: Si 2p was, on average over 5 shifts, 0.26 eV (12%) too large. Each value is one atom's, in one small model, and atoms of one bonding differ by a few tenths of an eV in a glass. The core is frozen but for the hole."], "members": [{"member": "a dangling bond on N, backed by two Si (built at H77), 4.4 Å into the amorphous Si₃N₄ from interface 2: Si98, 1.6 Å from the defect's centre, with bonds to four N", "HSE06": -1.38, "r²SCAN": -1.37, "PBEsol": -1.29}, {"member": "a dangling bond on Si, backed by three N (built at H91), 6.9 Å into the amorphous Si₃N₄ from interface 2: Si90, 0.0 Å from the defect's centre, with bonds to three N", "HSE06": -1.94, "r²SCAN": -1.96, "PBEsol": -1.69}, {"member": "a dangling bond on Si, backed by two N and one O (built at H93), 0.2 Å into the amorphous Si₃N₄ from interface 2: Si92, 0.0 Å from the defect's centre, with bonds to one N and one O", "HSE06": -1.39, "r²SCAN": -1.54, "PBEsol": -1.36}], "agreement": {"margin": 0.1, "all methods": {"on_each_member's_sign": {"agree": 3, "disagree": 0}, "on_each_pair's_order": {"agree": 2, "disagree": 0, "too_close_to_tell": 1}}, "r²SCAN against HSE06": {"on_each_member's_sign": {"agree": 3, "disagree": 0}, "on_each_pair's_order": {"agree": 2, "disagree": 0, "too_close_to_tell": 1}, "mean_difference": -0.0533, "mean_absolute_difference_as_percent_of_the_mean_size": 3.8, "mean_absolute_difference_in_changes_between_members_as_percent_of_their_mean_size": 28.6}, "PBEsol against HSE06": {"on_each_member's_sign": {"agree": 3, "disagree": 0}, "on_each_pair's_order": {"agree": 2, "disagree": 0, "too_close_to_tell": 1}, "mean_difference": 0.123, "mean_absolute_difference_as_percent_of_the_mean_size": 7.9, "mean_absolute_difference_in_changes_between_members_as_percent_of_their_mean_size": 39.3}}}, {"quantity": "the change that the defect makes in an atom's Si 2p binding energy, in eV, with the defect in charge +1", "methods_and_checks": ["XPS binding energies by ΔSCF in VASP 6.6.1, with plane waves to 420 eV and PAW potentials, in the screened hybrid HSE06, the meta-GGA r²SCAN and the GGA PBEsol, each self-consistent. A binding energy is the total energy with one core electron taken from one atom, less the ground state's, with the atoms held. The valence electrons relax about the hole. The hole is spherical and has no spin, and the other core electrons are frozen, so there are no multiplets, spin–orbit splittings, satellites or widths. The structures were relaxed beforehand in our DFT code's HSE06. The runs have the one k-point (¼, ¼, ¼). The electron leaves the cell, and the hole's periodic images are removed by this study's own solution of Komsa and Pasquarello's model, with the layers' calculated optical permittivities. That leaves a lone hole at its nearest interface, with the thick layer on each side going on for ever, and with any layer of under 8.5 Å between them as it is. No layer has free carriers. The defect has the lowest form that a search found near its site, from starts that were built by rule or proposed by learned potentials. It's named as it was built, and its bonds show what it became. Only a few of the added and near atoms have a hole. Most near ones were picked for a bond to an added atom or for the largest change of their potential in our DFT code, so they aren't typical. Each charge has the spin that a search for lower electronic states found in our DFT code, and keeps it with the hole. Of the charges that stayed at the defect, those given are up to three that HSE06 has lowest as the Fermi level crosses the gap of amorphous Si₃N₄, with the one at its top, and the neutral one of a bare O vacancy. None under −4 was tried, and those over +4 only for some impurities and added protons. The defect's own images are removed by that model too, with static permittivities, and its cell is lined up with the clean stack at the far atoms. Each binding energy is calculated as a difference from the same line in a gas, and put on an absolute scale by the measured Si 2p at 107.3 eV in SiH₄ (as given in Ozaki, arXiv:1607.05544, 2016). A shift uses no measured value. The valence edge of amorphous Si₃N₄ is its bulk's, at the layer's middle in the clean stack, in each functional's own bands, and a crystal's includes spin–orbit coupling. Its distance from this cell's last filled level is our DFT code's, with r²SCAN's for PBEsol. A measurement from the Fermi level is higher by that level's height over the edge. Against measurements, this study's HSE06 values (r²SCAN's at metals) were off on average by 0.32 eV (28.4%) in 55 shifts of atoms at interfaces or defects (with the right sign in 50 of the 51 of 0.3 eV or more), 0.33 eV (12.1%) in 16 shifts between layers (with the right sign in 16 of the 16 of 0.3 eV or more) and 0.42 eV (42% of a typical shift of 1 eV) in 38 lines counted from another element's or from a metal's Fermi level. Our marks are 25% with nine right signs in ten for each of the first two groups, and 0.5 eV for the third. By those, the first misses. Without GeO₂'s values, whose miss led us to change Ge's PAW file, the first group was 0.29 eV (26.6%) off, and the first misses. 49 more measured values have no calculated one. A measured peak's assignment to a bonding is itself often inferred, and some were measured on another shell, as Ga's and Ge's 3d. Of the shifts in the first two groups, Si's 36 were 0.20 eV (10.8%) off. As a test of the frozen core, HSE06's shifts between gas molecules were set against all-electron ΔSCF in PySCF: Si 2p was, on average over 5 shifts, 0.26 eV (12%) too large. Each value is one atom's, in one small model, and atoms of one bonding differ by a few tenths of an eV in a glass. The core is frozen but for the hole."], "members": [{"member": "a dangling bond on N, backed by two Si (built at H77), 4.5 Å into the amorphous Si₃N₄ from interface 2: Si98, 1.7 Å from the defect's centre, with bonds to four N", "note": "With the defect in charge +1, some of its carriers may lie in one of the stack's own traps, and not on the defect.", "HSE06": 0.05}, {"member": "a dangling bond on Si, backed by three N (built at H91), 6.4 Å into the amorphous Si₃N₄ from interface 1: Si90, 0.0 Å from the defect's centre, with bonds to four N", "HSE06": 1.43, "r²SCAN": 1.4, "PBEsol": 1.33}, {"member": "a dangling bond on Si, backed by two N and one O (built at H93), 1.9 Å into the amorphous Si₃N₄ from interface 2: Si92, 0.0 Å from the defect's centre, with bonds to three N and one O", "HSE06": 1.49, "r²SCAN": 1.43, "PBEsol": 1.36}], "agreement": {"margin": 0.1, "all methods": {"on_each_member's_sign": {"agree": 2, "disagree": 0}, "on_each_pair's_order": {"agree": 0, "disagree": 0, "too_close_to_tell": 1}}, "r²SCAN against HSE06": {"on_each_member's_sign": {"agree": 2, "disagree": 0}, "on_each_pair's_order": {"agree": 0, "disagree": 0, "too_close_to_tell": 1}, "mean_difference": -0.045, "mean_absolute_difference_as_percent_of_the_mean_size": 3.1, "mean_absolute_difference_in_changes_between_members_as_percent_of_their_mean_size": null}, "PBEsol against HSE06": {"on_each_member's_sign": {"agree": 2, "disagree": 0}, "on_each_pair's_order": {"agree": 0, "disagree": 0, "too_close_to_tell": 1}, "mean_difference": -0.115, "mean_absolute_difference_as_percent_of_the_mean_size": 7.9, "mean_absolute_difference_in_changes_between_members_as_percent_of_their_mean_size": null}}}, {"quantity": "the change that the defect makes in an atom's N 1s binding energy, in eV, with the defect in charge +1", "methods_and_checks": ["XPS binding energies by ΔSCF in VASP 6.6.1, with plane waves to 420 eV and PAW potentials, in the screened hybrid HSE06, the meta-GGA r²SCAN and the GGA PBEsol, each self-consistent. A binding energy is the total energy with one core electron taken from one atom, less the ground state's, with the atoms held. The valence electrons relax about the hole. The hole is spherical and has no spin, and the other core electrons are frozen, so there are no multiplets, spin–orbit splittings, satellites or widths. The structures were relaxed beforehand in our DFT code's HSE06. The runs have the one k-point (¼, ¼, ¼). The electron leaves the cell, and the hole's periodic images are removed by this study's own solution of Komsa and Pasquarello's model, with the layers' calculated optical permittivities. That leaves a lone hole at its nearest interface, with the thick layer on each side going on for ever, and with any layer of under 8.5 Å between them as it is. No layer has free carriers. The defect has the lowest form that a search found near its site, from starts that were built by rule or proposed by learned potentials. It's named as it was built, and its bonds show what it became. Only a few of the added and near atoms have a hole. Most near ones were picked for a bond to an added atom or for the largest change of their potential in our DFT code, so they aren't typical. Each charge has the spin that a search for lower electronic states found in our DFT code, and keeps it with the hole. Of the charges that stayed at the defect, those given are up to three that HSE06 has lowest as the Fermi level crosses the gap of amorphous Si₃N₄, with the one at its top, and the neutral one of a bare O vacancy. None under −4 was tried, and those over +4 only for some impurities and added protons. The defect's own images are removed by that model too, with static permittivities, and its cell is lined up with the clean stack at the far atoms. Each binding energy is calculated as a difference from the same line in a gas, and put on an absolute scale by the measured N 1s at 405.56 eV in NH₃ (as given in Huang, J. Chem. Theory Comput., 20, 7990, 2024). A shift uses no measured value. The valence edge of amorphous Si₃N₄ is its bulk's, at the layer's middle in the clean stack, in each functional's own bands, and a crystal's includes spin–orbit coupling. Its distance from this cell's last filled level is our DFT code's, with r²SCAN's for PBEsol. A measurement from the Fermi level is higher by that level's height over the edge. Against measurements, this study's HSE06 values (r²SCAN's at metals) were off on average by 0.32 eV (28.4%) in 55 shifts of atoms at interfaces or defects (with the right sign in 50 of the 51 of 0.3 eV or more), 0.33 eV (12.1%) in 16 shifts between layers (with the right sign in 16 of the 16 of 0.3 eV or more) and 0.42 eV (42% of a typical shift of 1 eV) in 38 lines counted from another element's or from a metal's Fermi level. Our marks are 25% with nine right signs in ten for each of the first two groups, and 0.5 eV for the third. By those, the first misses. Without GeO₂'s values, whose miss led us to change Ge's PAW file, the first group was 0.29 eV (26.6%) off, and the first misses. 49 more measured values have no calculated one. A measured peak's assignment to a bonding is itself often inferred, and some were measured on another shell, as Ga's and Ge's 3d. As a test of the frozen core, HSE06's shifts between gas molecules were set against all-electron ΔSCF in PySCF: N 1s was, on average over 5 shifts, 0.07 eV (2%) off. Each value is one atom's, in one small model, and atoms of one bonding differ by a few tenths of an eV in a glass. The core is frozen but for the hole."], "members": [{"member": "a dangling bond on Si, backed by three N (built at H91), 6.4 Å into the amorphous Si₃N₄ from interface 1: N39, 1.8 Å from the defect's centre, with bonds to four Si", "HSE06": 2.12, "r²SCAN": 2.09, "PBEsol": 1.97}, {"member": "a dangling bond on Si, backed by three N (built at H91), 6.4 Å into the amorphous Si₃N₄ from interface 1: N7, 1.7 Å from the defect's centre, with bonds to three Si", "HSE06": 0.86, "r²SCAN": 0.84, "PBEsol": 0.8}, {"member": "a dangling bond on Si, backed by two N and one O (built at H93), 1.9 Å into the amorphous Si₃N₄ from interface 2: N3, 1.8 Å from the defect's centre, with bonds to three Si", "HSE06": 1.21, "r²SCAN": 1.17, "PBEsol": 1.13}, {"member": "a dangling bond on Si, backed by two N and one O (built at H93), 1.9 Å into the amorphous Si₃N₄ from interface 2: N38, 1.9 Å from the defect's centre, with bonds to four Si", "HSE06": 1.85, "r²SCAN": 1.8, "PBEsol": 1.69}], "agreement": {"margin": 0.1, "all methods": {"on_each_member's_sign": {"agree": 4, "disagree": 0}, "on_each_pair's_order": {"agree": 6, "disagree": 0}}, "r²SCAN against HSE06": {"on_each_member's_sign": {"agree": 4, "disagree": 0}, "on_each_pair's_order": {"agree": 6, "disagree": 0}, "mean_difference": -0.035, "mean_absolute_difference_as_percent_of_the_mean_size": 2.3, "mean_absolute_difference_in_changes_between_members_as_percent_of_their_mean_size": 2.3}, "PBEsol against HSE06": {"on_each_member's_sign": {"agree": 4, "disagree": 0}, "on_each_pair's_order": {"agree": 6, "disagree": 0}, "mean_difference": -0.113, "mean_absolute_difference_as_percent_of_the_mean_size": 7.5, "mean_absolute_difference_in_changes_between_members_as_percent_of_their_mean_size": 8.4}}}]}